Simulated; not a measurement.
{"formula": "ThPb", "space_group": "I4_1/amd", "property": "relaxed structure and formation energy", "method": {"name": "r²SCAN", "program": "our DFT code", "known_error": "On alloys and other crystals with few anions or none in our tests, it missed measured formation enthalpies by 0.05 eV per atom and volumes by 1.5% on average. Its competing phases and elements may have used one too. Put on one zero, their energies agreed within 0.13 meV per atom in nine of ten, but about one magnetic run in fifty ended in another state."}, "notes": ["A learned potential took the relaxation's first steps, and DFT finished it. No distortion of lower symmetry was looked for, except any that an order of spins or orbitals brings, so the crystal may be unstable against one.", "The values with spin–orbit coupling rest on a further run, with no atom moved. All the others leave it out. In our tests on ThN and ThTe, the coupling raised the formation energy by 0.01 eV per atom in our DFT code, but by 0.06 and 0.03 in VASP.", "The hull is built from a list of measured and predicted phases of these elements, in the same method. Most of those were relaxed by a learned potential and then loosely by DFT, which in a few left the potential's cell as it was.", "In our tests the cohesive energies of Th to Cm missed by up to 1 eV per atom.", "Without spin–orbit coupling, which lowers free atoms of Tl, Pb, Bi and Po, the cohesive energy is too high.", "The states at the Fermi level are averaged over about 0.1 eV.", "The formation energy is relative to fcc Th and fcc Pb.", "A real form can lie above another if it is made at high pressure or temperature. DFT can also misrank two forms, as r²SCAN puts rutile above anatase, and hcp Co above bcc.", "Thorium has no stable isotope, so this crystal is radioactive."], "values": {"formation_energy_eV_per_atom": -0.354, "energy_above_hull_meV_per_atom": 131, "cohesive_energy_eV_per_atom": 4.73, "band_gap_eV": 0.0, "states_at_fermi_level_per_eV_per_atom": 0.86, "unenhanced_sommerfeld_coefficient_mJ_per_K2_per_mol_of_atoms": 2.02, "density_g_per_cm3": 11.85, "volume_Å3_per_atom": 30.78, "magnetic_order": "none", "formation_energy_with_spin_orbit_eV_per_atom": -0.38, "band_gap_with_spin_orbit_eV": 0.0, "states_at_fermi_level_with_spin_orbit_per_eV_per_atom": 0.92, "dimensions_of_bonding": 3, "is_polar": false, "nearest_neighbours_Å": {"Th–Pb": 3.31}, "neighbours": {"Th": "8 Pb (4 at 3.31 and 4 at 3.66 Å) and 4 Th at 3.66 Å", "Pb": "8 Th (4 at 3.31 and 4 at 3.66 Å) and 4 Pb at 3.66 Å [cuboctahedron]"}, "lowest_mixture_of_other_formulas": [{"formula": "Th5Pb4", "space_group": "P6_3/mcm", "share_of_atoms": 0.75, "formation_energy_eV_per_atom": -0.502, "structure_is_from": "the Materials Project"}, {"formula": "ThPb2", "space_group": "Cmmm", "share_of_atoms": 0.25, "formation_energy_eV_per_atom": -0.429, "structure_is_by_analogy": true}], "energy_above_that_mixture_meV_per_atom": 129}, "measured": ["Measured: density 12.51 g/cm³ (tetragonal, related to α-ThSi2, X-ray density, X-ray powder diffraction).", "Measured: volume 29.15 Å³/atom (diffraction)."], "structure": {"origin_choice": 2, "cell": {"a": 4.682, "c": 11.233}, "sites": [["Th", "4a", 0, 0.75, 0.125], ["Pb", "4b", 0, 0.25, 0.375]], "relaxed_in": "r²SCAN", "before_relaxation": {"source": "a calculated one from the Materials Project", "space_group": "I4_1/amd", "origin_choice": 2, "cell": {"a": 4.71, "c": 11.16}, "sites": [["Th", "4a", 0, 0.75, 0.125], ["Pb", "4b", 0, 0.25, 0.375]]}}, "notes_on_the_results": {"notes": ["The crystal lies 131 meV per atom above another structure of this formula, one built by analogy with a form of ThGe, in space group Fm-3m. That structure has a formation energy of −0.485 eV per atom and 34.0 Å³ per atom, and is listed with 2 atoms in its primitive cell. On its own mesh of k-points, that structure's gap is zero in r²SCAN.", "The relaxed crystal is itself among the listed phases, one from the Materials Project, and the Materials Project or the COD lists a sample in its space group.", "No lower state came from starting with parallel or opposed spins."]}, "run_times": {"relaxation_and_ground_state": ["Our DFT code, r²SCAN single point, 10 runs: from 6 s (4 atoms, 256 k-points, light settings) to 25 s (8 atoms, 128 k-points, spin-polarised, light settings) on 4 vCPUs (AMD EPYC), summing to 2.4 min.", "Our DFT code, r²SCAN relaxation (4 atoms, 400 k-points, 4 steps): 13 s on 4 vCPUs (AMD EPYC).", "Our DFT code, r²SCAN relaxation (4 atoms, 1,600 k-points, 5 steps): 13 s on 16 vCPUs (AMD EPYC).", "Our DFT code, r²SCAN single point with band energies (4 atoms, 400 k-points, bands at 153 k-points): 11 s on 4 vCPUs (AMD EPYC).", "Our DFT code, r²SCAN single point with density of states (4 atoms, 1,125 k-points): 10 s on 4 vCPUs (AMD EPYC).", "Our DFT code, r²SCAN+SOC single point with density of states (4 atoms, 1,125 k-points): 11 s on 16 vCPUs (AMD EPYC).", "Together these used 18 vCPU-minutes."]}}